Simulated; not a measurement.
{"formula": "Sc2Rh5InGe2", "space_group": "P4/mbm", "property": "electric field gradients and quadrupole couplings", "method": {"name": "r²SCAN", "program": "dft", "known_error": "In our tests on 74 crystals, 83 quadrupole couplings of various elements lay typically 10% from the measured ones, and within 25% four times in five, though small ones can be far off."}, "notes": ["The gradients are for atoms at rest. Vzz is the tensor's principal value of largest size. A coupling is the size of eQVzz/h, for the isotope's tabulated quadrupole moment Q (Stone, IAEA, INDC(NDS)-0833, 2021). A site's number counts its element's sites in the structure's order.", "Spin–orbit coupling is left out, which can move the gradients at and beside In. In our tests it moved some heavy elements' by next to nothing, and Bi's in Bi₂Se₃ by over half."], "caution": "Some of these results are doubtful; see the notes after them.", "structure": {"cell": {"a": 9.507, "c": 3.566}, "sites": [["Sc", "4g", 0.1731, 0.6731, 0], ["Rh", "2c", 0, 0.5, 0.5], ["Rh", "8j", 0.0713, 0.2098, 0.5], ["In", "2a", 0, 0, 0], ["Ge", "4g", 0.3746, 0.8746, 0]], "relaxed_in": "r²SCAN", "starting_structure": "a calculated one from the Alexandria database"}, "values": {"sites": {"Sc": {"Vzz_1e21_V_per_m2": -1.8, "asymmetry": 0.54, "isotope": "45Sc", "quadrupole_coupling_size_MHz": 9.59, "highest_NQR_line_MHz": 1.99}, "Rh1": {"Vzz_1e21_V_per_m2": 3.18, "asymmetry": 0.41}, "Rh2": {"Vzz_1e21_V_per_m2": 4.06, "asymmetry": 0.2}, "In": {"Vzz_1e21_V_per_m2": -0.14, "asymmetry": 0.0, "Vzz_axis": "along c", "isotope": "115In", "quadrupole_coupling_size_MHz": 2.61, "highest_NQR_line_MHz": 0.435}, "Ge": {"Vzz_1e21_V_per_m2": -4.74, "asymmetry": 0.11, "isotope": "73Ge", "quadrupole_coupling_size_MHz": 22.4, "highest_NQR_line_MHz": 3.74}}}, "ground_state": {"method": "r²SCAN", "program": "dft", "energy_above_hull_meV_per_atom": 61, "magnetic_order": "none"}, "notes_on_the_results": {"notes": ["At In, a coarser mesh of k-points changes the gradient by 8%.", "By Löwdin's projections, In's p orbital along the axis of Vzz holds 0.75 electrons, and the two across it 0.81 each on average. These counts move charge from anions to cations, so they compare only between sites with like neighbours, and to about 0.03 electron. In our tests an imbalance of under 0.2 electron followed the gradient poorly.", "At Sc, Rh1, Rh2 and Ge, a coarser mesh of k-points may change the gradient by up to a quarter, or by 0.04 × 10²¹ V/m² where it is small."]}, "run_times": {"this_property": ["r²SCAN single point with electric field gradients, 2 runs (20 atoms): 19 s (288 k-points) and 44 s (576 k-points) on 16 vCPUs (Intel Xeon).", "r²SCAN single point (20 atoms, 288 k-points): 37 s on 16 vCPUs (Intel Xeon).", "Together these used 27 vCPU-minutes."]}}